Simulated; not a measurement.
{"formula": "Tb5Si3B", "space_group": "P6_3/mcm", "property": "surface energy and work function", "of": {"face": "(0 0 0 1)", "terminations": ["Tb3Si3, with Tb2B at 1.60 Å beneath it as cut", "Tb2B, with Tb3Si3 at 1.60 Å beneath it as cut"]}, "method": {"name": "r²SCAN on a slab", "program": "our DFT code", "known_error": "In our r²SCAN tests, work functions were 0.2 eV too low on average and up to 0.7 (37 faces of 16 crystals), and five elements' mean surface energies within 21% of measurement; compounds' are untested."}, "notes": ["The surface stress is rough: in our test on one face of a metal, it went from 0.8 to 1.9 N/m with the mesh and the thickness.", "The cut breaks 18.8 Tb–Si (3.07 to 3.48 Å), 12.5 Tb–Tb (3.20 to 3.70 Å) and 4.7 Tb–B (2.60 Å) bonds per nm², for the two new faces together.", "The slab's two sides differ, so its energy and stress are their means, and any pair of numbers is in the order of the terminations.", "The slab is bare and stoichiometric. A learned potential (PET-OMat) chose its cut and starting positions, from which r²SCAN relaxed it, with its middle held. A reconstruction may have been missed, and no other thickness was tried.", "The remaining notes are on the crystal's structure and ground state.", "Tb is calculated as trivalent, with its 4f electrons held in the core, so their moment and levels are left out. Its PAW file is pslibrary's, regenerated with an added f projector that was set by agreement with VASP."], "caution": "Some of these results are doubtful; see the notes after them.", "structure": {"cell": {"a": 8.579, "c": 6.397}, "sites": [["Tb", "4d", "1/3", "2/3", 0], ["Tb", "6g", 0.2393, 0, 0.25], ["Si", "6g", 0.6005, 0, 0.25], ["B", "2b", 0, 0, 0]], "relaxed_in": "r²SCAN", "starting_structure": "a calculated one from the Materials Project", "slab": {"atoms": 36, "thickness_A": 12.8, "surface_cell": {"a": 8.58, "b": 8.58, "gamma": 120.0}}}, "values": {"mean_surface_energy_J_per_m2": 1.17, "work_function_eV": [3.67, 2.17], "mean_tensile_surface_stress_averaged_over_directions_N_per_m": -0.4, "outer_atoms_move_out_from_slab_middle_A": [{"Tb": -0.24, "Si": -0.36}, {"Tb": 0.09, "B": -1.67}]}, "ground_state": {"method": "r²SCAN", "program": "our DFT code", "energy_above_hull_meV_per_atom": 166, "magnetic_order_without_4f_moments": "none"}, "notes_on_the_results": {"notes": ["Relaxing forms new B–B bonds of 1.53 Å.", "It moves B atoms by up to 1.7 Å, so the values are of a face that has rearranged, and may no longer end as it was cut.", "Another cut of this face gives 1.03 J/m²."]}, "run_times": {"this_property": ["The learned potential PET-OMat, first guess at the structure, which DFT may not use (18 atoms): 7 s on 4 vCPUs (Intel Xeon).", "The learned potential PET-OMat, screening and relaxations of candidate slabs, 3 runs (at most 112 atoms): from 1.7 min (1 face) to 8.0 min (12 faces) on 16 vCPUs (AMD EPYC), summing to 12 min.", "Our DFT code, r²SCAN relaxation in a fixed cell, 4 runs (cell with vacuum): from 43 s (36 atoms, 30 k-points, 4 steps) to 2.2 min (90 atoms, 12 k-points, 6 steps) on 16 vCPUs, summing to 6.3 min.", "Our DFT code, r²SCAN single point, 8 runs: from 12 s (18 atoms, 539 k-points) to 4.5 min (90 atoms, 24 k-points, cell with vacuum) on 16 vCPUs, summing to 15 min.", "Together these used 8.7 vCPU-hours.", "These runs were for 4 cuts of its faces together."]}}